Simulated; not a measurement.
{"material": "amorphous Si₉₅B₅ oxide", "family": "silicate glasses and oxynitrides", "design": {"base": "Si", "second": "B", "second_percent": 5, "third": null, "third_percent": 0, "fourth": null, "fourth_percent": 0, "nitrogen": 0}, "nominal_atomic_percent": {"B": 1.68, "O": 66.39, "Si": 31.93}, "method": "One cell of this glass, which learned potentials quenched from the melt and DFT then relaxed. One cell's values scatter about the glass's. Springs kept the hot anions from pairing. So fast a quench leaves more disorder than a real glass has, and the composition may really crystallise or unmix. VASP then calculated the cells in r²SCAN+rVV10 at one k-point, without spin. A cell counts as relaxed if no force is over 0.15 eV/Å. A learned potential proposes how the ions follow a strain or a field, and directions in which it slides are pinned. That can leave one cell's modulus a fifth too high. The moduli are Voigt's averages, an upper bound. Neighbours are counted within 1.32 times the cation's usual distance to its three nearest anions, and their means are over the cations. The mean bond length averages each kind of bond's median. The formation energy is from the elements' crystals and molecules, whose runs had their own cutoff and k-meshes, with no correction. The electrons' responses are plain r²SCAN's. The spectrum is of independent electrons on a finer mesh, with the empty bands raised by HSE06's shift. Tauc's line is fitted where α is 30,000 to 200,000 per cm, and no gap is given where it ends well below the cells' lowest transitions. The index is at 633 nm, from ε∞ in a finite field, with that spectrum's dispersion.", "check_against_measurements": {"summary": "Against measurements on dense films and bulk glasses of oxides and oxynitrides, this method's mean error, and its root-mean-square error in a change, were: density 1% low and 5% (45 cases); Young's modulus 18% low and 21% (29 cases); index 1% high and 3% (34 cases); dielectric constant κ 3% low and 37% (76 cases); Tauc gap 13% low and 23% (31 cases, and 1 with no value). Over amorphous materials of all sorts, they were 1% high and 2% for 50 bond lengths, and 1% high and 13% for 53 coordination numbers. No formation energy or thermal conductivity was compared.", "properties": {"density": {"bar": "met", "least_change_taken_as_resolved": "12%"}, "Young's modulus": {"bar": "missed, with an error in a change of 21% (23% among films), against a bar of 11% and 64% for predicting no change", "least_change_taken_as_resolved": "26%"}, "refractive index": {"bar": "missed, with an error in a change of 4.1% among films, against a bar of 3.5% and 19% for predicting no change", "least_change_taken_as_resolved": "7%"}, "dielectric constant κ": {"bar": "missed, with an error in a change of 37% (45% among films), against a bar of 15% and 90% for predicting no change", "least_change_taken_as_resolved": "57%"}, "Tauc gap": {"bar": "missed, with an error in a change of 23%, against a bar of 9% and 39% for predicting no change", "least_change_taken_as_resolved": "26%"}, "mean bond length": {"bar": "missed, with an error in a change of 2.7% among films, against a bar of 2% and 22% for predicting no change", "least_change_taken_as_resolved": "4%"}, "mean coordination number": {"bar": "missed, with an error in a change of 13% (15% among films), against a bar of 10% and 69% for predicting no change", "least_change_taken_as_resolved": "17%"}}}, "atoms_in_the_cell": {"O": 66, "Si": 33}, "density_g_per_cm3": 2.281, "youngs_modulus_gpa": 65.097, "mean_coordination": 4.0, "mean_bond_length_angstrom": 1.621, "formation_energy_ev_per_atom": -2.965, "bulk_modulus_gpa": 28.68, "shear_modulus_gpa": 29.017, "failures": [], "structure_from_the_learned_potential": {"cubic_cell_side_angstrom": 11.332, "positions_angstrom": {"O": [[0.123, 1.228, 4.479], [2.143, 9.719, 6.77], [5.824, 8.677, 8.45], [2.13, 7.407, 2.311], [4.185, 3.102, 5.137], [11.018, 7.075, 3.053], [7.086, 8.813, 6.133], [10.757, 3.359, 6.015], [8.496, 2.64, 1.004], [4.613, 6.43, 1.553], [1.072, 4.964, 2.072], [8.437, 10.271, 4.437], [9.533, 6.194, 10.019], [6.804, 6.813, 11.124], [1.137, 5.089, 7.162], [6.57, 10.931, 9.474], [1.665, 2.594, 2.998], [2.457, 7.214, 6.218], [1.989, 6.933, 8.875], [6.858, 3.722, 5.073], [10.864, 5.799, 5.223], [10.436, 2.993, 2.731], [6.511, 0.915, 1.483], [6.75, 7.844, 2.216], [9.129, 1.327, 5.326], [7.301, 9.363, 0.139], [8.259, 4.438, 2.965], [10.491, 7.876, 8.283], [8.969, 0.59, 2.553], [11.019, 1.172, 7.276], [8.036, 7.231, 7.995], [2.592, 5.898, 11.298], [11.305, 10.327, 8.635], [2.463, 9.189, 4.229], [3.425, 9.594, 1.673], [9.777, 4.894, 0.915], [8.912, 9.715, 9.403], [4.357, 10.749, 7.888], [1.565, 2.72, 0.409], [6.97, 1.128, 3.991], [5.952, 3.175, 2.689], [3.687, 5.401, 7.683], [9.877, 5.336, 7.6], [3.11, 0.553, 5.771], [4.998, 4.81, 11.004], [0.119, 6.841, 0.523], [4.367, 7.213, 10.096], [2.259, 8.607, 10.873], [6.039, 5.708, 3.613], [2.212, 11.308, 0.071], [4.349, 10.037, 10.437], [4.496, 7.95, 3.532], [0.265, 0.873, 1.613], [9.002, 7.479, 0.926], [0.305, 8.359, 5.341], [5.789, 6.634, 6.666], [0.293, 1.155, 10.077], [6.141, 5.665, 8.928], [5.567, 1.445, 6.078], [9.192, 7.826, 4.907], [9.445, 9.776, 6.798], [5.686, 3.872, 7.297], [2.049, 0.571, 8.216], [4.506, 1.038, 3.496], [8.505, 0.295, 11.195], [3.446, 4.024, 1.662]], "Si": [[9.265, 3.745, 1.904], [10.619, 1.764, 5.807], [0.469, 0.526, 8.566], [8.562, 9.162, 5.581], [4.233, 1.445, 5.066], [2.746, 7.179, 10.278], [2.947, 11.061, 7.168], [9.46, 6.628, 8.474], [0.224, 1.833, 2.966], [7.827, 10.416, 10.362], [8.431, 0.504, 4.107], [2.294, 6.178, 7.464], [5.656, 3.071, 5.934], [3.065, 9.915, 0.102], [5.289, 5.395, 7.594], [5.242, 10.082, 9.069], [5.516, 6.971, 2.772], [10.994, 4.868, 6.521], [10.679, 7.27, 4.616], [8.136, 1.08, 1.217], [3.123, 8.554, 2.896], [5.915, 1.557, 2.852], [1.872, 8.617, 5.63], [10.032, 9.43, 8.266], [7.465, 7.9, 0.775], [1.083, 1.158, 0.195], [6.672, 7.831, 7.344], [9.93, 6.351, 0.234], [6.774, 4.275, 3.561], [5.592, 6.165, 10.324], [0.795, 6.561, 1.98], [3.884, 5.251, 0.745], [1.898, 3.601, 1.762]]}}, "structure_relaxed_by_dft": {"cubic_cell_side_angstrom": 11.302, "positions_angstrom": {"O": [[0.114, 1.191, 4.474], [2.114, 9.703, 6.763], [5.798, 8.642, 8.43], [2.141, 7.392, 2.316], [4.174, 3.102, 5.127], [10.983, 7.069, 3.031], [7.048, 8.797, 6.112], [10.739, 3.339, 5.984], [8.48, 2.652, 0.989], [4.616, 6.402, 1.576], [1.08, 4.955, 2.093], [8.404, 10.246, 4.41], [9.512, 6.177, 9.989], [6.806, 6.783, 11.109], [1.125, 5.073, 7.147], [6.56, 10.912, 9.422], [1.668, 2.574, 3.014], [2.447, 7.199, 6.204], [1.984, 6.914, 8.86], [6.85, 3.701, 5.079], [10.834, 5.783, 5.197], [10.418, 2.978, 2.728], [6.48, 0.939, 1.44], [6.747, 7.836, 2.218], [9.086, 1.333, 5.296], [7.267, 9.347, 0.127], [8.254, 4.431, 2.975], [10.471, 7.836, 8.233], [8.934, 0.594, 2.525], [10.966, 1.16, 7.263], [8.009, 7.209, 7.968], [2.597, 5.868, 11.285], [11.282, 10.291, 8.617], [2.452, 9.181, 4.226], [3.435, 9.58, 1.673], [9.766, 4.901, 0.928], [8.89, 9.663, 9.372], [4.338, 10.717, 7.853], [1.552, 2.713, 0.425], [6.934, 1.135, 3.952], [5.936, 3.198, 2.68], [3.674, 5.378, 7.672], [9.832, 5.3, 7.567], [3.078, 0.564, 5.746], [5.009, 4.781, 10.997], [0.147, 6.828, 0.508], [4.364, 7.184, 10.084], [2.257, 8.582, 10.858], [6.045, 5.713, 3.645], [2.211, 11.281, 0.064], [4.346, 10.014, 10.406], [4.497, 7.949, 3.542], [0.265, 0.85, 1.617], [9.004, 7.492, 0.911], [0.29, 8.342, 5.325], [5.77, 6.596, 6.641], [0.276, 1.156, 10.058], [6.134, 5.645, 8.907], [5.546, 1.413, 6.045], [9.146, 7.798, 4.887], [9.421, 9.748, 6.769], [5.666, 3.835, 7.3], [2.037, 0.589, 8.197], [4.471, 1.053, 3.457], [8.495, 0.301, 11.143], [3.448, 3.994, 1.68]], "Si": [[9.253, 3.743, 1.904], [10.577, 1.746, 5.792], [0.457, 0.527, 8.55], [8.525, 9.141, 5.557], [4.205, 1.443, 5.033], [2.742, 7.151, 10.266], [2.927, 11.043, 7.146], [9.43, 6.598, 8.44], [0.228, 1.809, 2.968], [7.811, 10.39, 10.316], [8.392, 0.506, 4.077], [2.284, 6.16, 7.448], [5.645, 3.043, 5.93], [3.065, 9.894, 0.103], [5.274, 5.364, 7.581], [5.228, 10.059, 9.033], [5.517, 6.963, 2.789], [10.96, 4.847, 6.491], [10.637, 7.253, 4.593], [8.109, 1.093, 1.187], [3.123, 8.547, 2.899], [5.882, 1.575, 2.812], [1.854, 8.601, 5.621], [10.012, 9.393, 8.235], [7.458, 7.893, 0.774], [1.075, 1.151, 0.2], [6.643, 7.804, 7.318], [9.922, 6.348, 0.23], [6.77, 4.276, 3.574], [5.594, 6.138, 10.309], [0.805, 6.552, 1.977], [3.89, 5.221, 0.766], [1.895, 3.588, 1.781]]}}, "run_times": ["melt and quench on the learned potential PET-MAD-S 1.6, 6 runs (99 to 101 atoms): 8,815 to 9,599 s each on 4 vCPUs (AMD EPYC).", "r²SCAN+rVV10 relaxation in VASP, 6 runs (99 to 101 atoms): 222 to 418 s each on 16 vCPUs (AMD EPYC, Intel Xeon).", "r²SCAN response to a field in VASP, 4 runs (101 atoms): 760 to 2,223 s each on 16 vCPUs (AMD EPYC, Intel Xeon).", "r²SCAN response to a field in VASP (again, by damped steps, as the Born charges had missed their sum rule), 2 runs (101 atoms): 896 to 1,574 s each on 16 vCPUs (AMD EPYC, Intel Xeon).", "r²SCAN+rVV10 force constants in VASP, 4 runs (101 atoms): 462 to 653 s each on 16 vCPUs (Intel Xeon).", "r²SCAN+rVV10 elastic constants in VASP, 6 runs (99 to 101 atoms): 602 to 1,124 s each on 16 vCPUs (AMD EPYC, Intel Xeon).", "HSE06 levels in VASP, 4 runs (101 atoms): 121 to 210 s each on 16 vCPUs (AMD EPYC, Intel Xeon).", "r²SCAN optical spectrum in VASP, 4 runs (101 atoms): 443 to 631 s each on 16 vCPUs (AMD EPYC, Intel Xeon)."]}